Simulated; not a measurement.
{"formula": "La6Ni6P17", "space_group": "I-43m", "property": "electron–phonon coupling and superconductivity", "method": {"name": "Harmonic phonons and their coupling to the electrons by linear response in r²SCAN, without spin–orbit coupling, and then the isotropic Eliashberg equations, with an assumed μ* of 0.13, the conventional value (arXiv:cond-mat/9604124), which we take at the phonons' root mean square energy", "program": "dft", "known_error": "In our tests on 39 superconductors it gave 0.3 to 5.5 times the measured transition temperature, and typically 1.3 times, on 20 its λ was typically 1.5 times the value inferred from experiment, and a few metals that hardly superconduct, or don't, got transitions of up to 12 K."}, "notes": ["The mesh of phonons stands for a supercell 18 Å wide. The electrons' smearing of 0.4 eV, with which the phonons were calculated, can hide a weak charge-density wave. For the sums over the Fermi surface, the phonons and their coupling were interpolated onto a much denser mesh.", "A transition temperature of zero means that none was found down to 0.1 K."], "structure": {"cell": {"a": 10.195}, "sites": [["La", "12e", 0.2896, 0, 0], ["Ni", "12d", 0.25, 0.5, 0], ["P", "2a", 0, 0, 0], ["P", "8c", 0.2151, 0.2151, 0.2151], ["P", "24g", 0.1992, 0.1992, 0.4327]], "relaxed_in": "r²SCAN", "starting_structure": "a calculated one from the Materials Project"}, "values": {"electron_phonon_coupling_lambda": 0.21, "lambda_by_the_element_that_moves": {"La": 0.08, "Ni": 0.05, "P": 0.08}, "three_lowest_branches_share_of_lambda_percent": 9, "most_strongly_coupled_share_of_the_zone_that_gives_half_of_lambda_percent": 44, "superconducting_temperature_K": 0.0, "superconducting_temperature_at_other_mu_star_K": {"0.10": 0, "0.16": 0}, "superconducting_temperature_anisotropic_K": 0.0, "sommerfeld_coefficient_with_phonon_enhancement_mJ_per_K2_per_mol_of_formula_units": 18, "states_of_both_spins_at_fermi_level_per_eV_per_atom": 0.22, "plasma_energy_eV": 1.6, "root_mean_square_fermi_speed_1e6_m_per_s": 0.29, "coupling_weighted_logarithmic_mean_phonon_energy_meV": 18, "coupling_weighted_root_mean_square_phonon_energy_meV": 24, "lambda_times_mean_square_phonon_energy_meV2": 120, "phonon_energy_below_which_half_of_lambda_lies_meV": 16, "highest_phonon_energy_meV": 54}, "measured": ["Measured: Sommerfeld coefficient 1.55 mJ/(K²·mol of atoms) (polycrystal, adiabatic calorimetry)."], "ground_state": {"method": "r²SCAN", "program": "dft", "energy_above_hull_meV_per_atom": 0, "magnetic_order": "none"}, "notes_on_the_results": {"notes": ["With an eighth of the points on the mesh for the Fermi surface, λ comes out 2% higher. The full mesh's density of states is within 3% of the converged one. The phonons' own mesh wasn't refined."]}, "run_times": {"this_property": ["r²SCAN single point (29 atoms, 3×3×3 k-mesh): 21 s on 4 vCPUs (Intel Xeon).", "r²SCAN single point (29 atoms, 6×6×6 k-mesh): 36 s on 16 vCPUs (Intel Xeon).", "r²SCAN relaxation (29 atoms, 5×5×5 k-mesh, 2 steps): 18 s on 16 vCPUs (Intel Xeon).", "r²SCAN DFPT electron–phonon coupling with its ground state, Boltzmann resistivity and Eliashberg equations (29 atoms, 4×4×4 k-mesh, 2×2×2 q-mesh, 10×10×10 fine k- and q-mesh): 69 min on 60 vCPUs (Intel Xeon).", "Together these used 69 vCPU-hours."]}}